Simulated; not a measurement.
{"formula": "Zn3P2S8", "space_group": "P-4n2", "property": "relaxed structure and ground state", "method": {"name": "PBE", "program": "VASP 6.6.1", "in_general": "The crystal is relaxed with density functional theory in VASP, a plane-wave PAW code, using PBE, a GGA functional, with spin. DFT starts from a learned potential's guess (PET-MAD or PET-OMat) where that lies near the starting structure, and from the starting structure too where the guess goes far. A few collinear magnetic orders are tried wherever a moment survives, and the relaxation keeps the starting symmetry unless such an order lowers it. All this is at 0 K, for perfectly ordered crystals, without zero-point energy, spin–orbit coupling, a Hubbard U or long-range dispersion forces. VASP gives the energies, forces and stresses, and our own optimiser moves the atoms and the cell, with the stress corrected for the finite cutoff."}, "values": {"volume_Å3_per_atom": 22.13, "density_g_per_cm3": 2.97, "formation_energy_eV_per_atom": -0.466, "band_gap_eV": 2.4, "least_direct_gap_eV": 2.4, "magnetic_order": "none"}, "structure": {"cell": {"a": 7.908, "c": 9.201}, "sites": [["Zn", "2a", 0, 0, 0], ["Zn", "4h", 0, 0.5, 0.0162], ["P", "4f", 0.2423, 0.2577, 0.25], ["S", "8i", 0.0234, 0.7488, 0.8611], ["S", "8i", 0.0329, 0.2368, 0.3758]], "relaxed_in": "PBE", "starting_structure": "a measured one from the Crystallography Open Database", "before_relaxation": {"space_group": "P-4n2", "cell": {"a": 7.823, "c": 9.053}, "sites": [["Zn", "2a", 0, 0, 0], ["Zn", "4h", 0, 0.5, 0.0191], ["P", "4f", 0.2446, 0.2554, 0.25], ["S", "8i", 0.0216, 0.747, 0.8615], ["S", "8i", 0.0325, 0.234, 0.374]]}}, "measured": ["Measured at an unlisted temperature: a = 7.823 Å and c = 9.053 Å (Jörgens et al., Zeitschrift für anorganische und allgemeine Chemie 628, 1765, 2002; COD 1531661). The relaxed volume is 3.9% larger. In the measured cell, the relaxed fractional coordinates put every atom within 0.03 Å of its measured place."], "notes_on_the_results": {"notes": ["Relaxed Zn₃P₂S₈: space group P-4n2, 26 atoms in the primitive cell, 22.13 Å³ per atom, 2.97 g/cm³", "Neighbours: Zn1 has 4 S at 2.37 Å [ZnS₄ tetrahedron, angles 107 to 115°]. Zn2 has 4 S (2 at 2.32 and 2 at 2.44 Å) [ZnS₄ tetrahedron, angles 103 to 129°]. P has 4 S (2 at 2.03 and 2 at 2.12 Å). S1 has 1 P at 2.12 Å and 2 Zn at 2.37 and 2.44 Å. S2 has 1 P at 2.03 Å and 1 Zn at 2.32 Å (P–S–Zn 105°). The shortest Zn–Zn distance is 3.96 Å.", "Formation energy: −0.466 eV per atom, from hcp Zn (space group P6_3/mmc), black P (space group Cmce; measured enthalpies usually start from red P or else from white P, which lies higher) and orthorhombic S₈ (space group Fddd).", "Magnetism: no moments survive from a start with parallel spins.", "Band gap (PBE): 2.40 eV, direct, at Γ."]}, "run_times": {"this_calculation": ["The learned potential PET-MAD, first guess at the structure, which DFT may not use (26 atoms): 10 s on 4 vCPUs (AMD EPYC).", "VASP, PBE single point, 2 runs (26 atoms): 41 s (8 k-points, spin-polarised, light settings) and 1.8 min (36 k-points) on 32 vCPUs (AMD EPYC).", "The learned potential PET-OMat, finite-difference Hessian to precondition DFT's relaxation (26 atoms): 11 s on 4 vCPUs (AMD EPYC).", "VASP, PBE relaxation (26 atoms, 8 k-points, 3 steps): 1.8 min on 32 vCPUs (AMD EPYC).", "VASP, PBE single point with band energies (26 atoms, 3×3×3 k-mesh, bands at 32 k-points): 2.9 min on 32 vCPUs (AMD EPYC).", "Together these used 3.8 vCPU-hours."]}}